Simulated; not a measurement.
{"formula": "Cd2P2Se6", "space_group": "R-3", "property": "phonon spectrum", "method": {"name": "harmonic phonons by finite displacements in r²SCAN+rVV10", "program": "The DFT code for the forces and phonopy 4.13 for the interpolation, with our own scripts for the force constants and sums", "known_error": "In our tests of r²SCAN on insulators without moments, the highest optical frequency at Γ, without any longitudinal shift, was typically 1.3% from the measured one (91 crystals) and the entropy at 298 K 1.2% (62), with nine in ten within about 6 and 4%, but one soft polar mode was 30% too low."}, "notes": ["The force constants are from frozen waves at 4 distinct wavevectors, on a superlattice that is at least 13 Å across.", "The LO–TO splitting is from Born charges and ε∞ found by perturbation theory with r²SCAN.", "The sums over the modes are given whether or not the crystal survives to each temperature, and leave out anharmonicity and thermal expansion.", "An instability between the calculated wavevectors could be missed, as could a weak one to a uniform strain.", "The Debye temperature is that of a Debye spectrum with the same mean frequency, and can lie far from the usual one, which rests on the sound waves.", "The dispersion's lines are in the reciprocal axes of the conventional cell, and run from Γ up to the wave that doubles the primitive cell. A point with * is interpolated, which is least sure for the lowest branches, and can make a real mode imaginary. At ζ = 0 the longitudinal modes have their shift for that direction.", "Wavevectors q are in the reciprocal axes of the conventional cell.", "The remaining notes are on the crystal's structure and ground state.", "The gap in r²SCAN+rVV10 is typically 20 to 30% too narrow, by our tests."], "structure": {"cell": {"a": 6.519, "c": 20.222}, "sites": [["Cd", "6c", 0, 0, 0.1721], ["P", "6c", 0, 0, 0.4441], ["Se", "18f", 0.013, 0.3281, 0.5875]], "relaxed_in": "r²SCAN+rVV10", "starting_structure": "a calculated one from the Materials Project"}, "values": {"has_imaginary_modes": false, "highest_frequency_cm-1": 464, "optical_frequencies_at_gamma_cm-1": [29, 63, 63, 86, 86, 93, 93, 101, 109, 109, 113, 129, 141, 141, 149, 151, 151, 165, 165, 196, 218, 311, 430, 430, 444, 444, 461], "frequencies_at_zone_boundary_cm-1": {"q = (0, 0, 3/2)": [23, 23, 24, 38, 55, 55, 86, 86, 89, 89, 106, 115, 117, 117, 127, 139, 139, 145, 150, 150, 165, 165, 197, 219, 313, 431, 431, 444, 444, 463], "q = (0, 1/2, 1)": [35, 39, 54, 55, 64, 70, 73, 86, 88, 98, 99, 115, 127, 129, 134, 135, 141, 143, 150, 157, 161, 162, 178, 215, 304, 447, 450, 451, 454, 464], "q = (1/2, 0, 1/2)": [37, 38, 54, 55, 62, 67, 72, 90, 92, 97, 97, 115, 126, 132, 132, 138, 139, 142, 152, 157, 161, 161, 180, 214, 305, 446, 447, 453, 458, 464]}, "dispersion_cm-1": {"(ζ, 0, 0)": {"ζ = 0": [0, 0, 0, 29, 63, 63, 86, 93, 93, 97, 101, 109, 113, 121, 129, 141, 141, 149, 151, 160, 165, 165, 196, 218, 311, 430, 444, 444, 448, 461], "ζ = 3/4*": [28, 31, 40, 56, 61, 64, 77, 82, 94, 98, 103, 114, 118, 126, 129, 137, 139, 145, 150, 157, 161, 163, 189, 216, 308, 438, 443, 447, 451, 463], "ζ = 3/2": [35, 39, 54, 55, 64, 70, 73, 86, 88, 98, 99, 115, 127, 129, 134, 135, 141, 143, 150, 157, 161, 162, 178, 215, 304, 447, 450, 451, 454, 464]}, "(ζ, ζ, 0)": {"ζ = 0": [0, 0, 0, 29, 63, 63, 86, 93, 93, 97, 101, 109, 113, 121, 129, 141, 141, 149, 151, 160, 165, 165, 196, 218, 311, 430, 444, 444, 448, 461], "ζ = 1/3*": [38, 43, 45, 62, 64, 65, 83, 86, 87, 94, 107, 109, 116, 131, 133, 137, 139, 147, 155, 156, 161, 161, 178, 214, 304, 449, 450, 452, 456, 463], "ζ = 1/2": [35, 39, 54, 55, 64, 70, 73, 86, 88, 98, 99, 115, 127, 129, 134, 135, 141, 143, 150, 157, 161, 162, 178, 215, 304, 447, 450, 451, 454, 464]}, "(0, 0, ζ)": {"ζ = 0": [0, 0, 0, 29, 63, 63, 86, 86, 93, 93, 105, 109, 109, 113, 129, 141, 141, 149, 151, 151, 165, 165, 199, 218, 313, 430, 430, 444, 444, 461], "ζ = 3/4*": [15, 15, 24, 29, 59, 59, 86, 86, 91, 91, 106, 113, 113, 114, 128, 140, 140, 147, 151, 151, 165, 165, 198, 219, 313, 430, 430, 444, 444, 462], "ζ = 3/2": [23, 23, 24, 38, 55, 55, 86, 86, 89, 89, 106, 115, 117, 117, 127, 139, 139, 145, 150, 150, 165, 165, 197, 219, 313, 431, 431, 444, 444, 463]}}, "density_of_states": {"bin_width_cm-1": 25, "percent_of_modes": [1, 9, 11, 13, 10, 17, 12, 3, 3, 0, 0, 0, 3, 0, 0, 0, 0, 8, 8]}, "mean_frequency_cm-1": 175, "mean_frequency_by_element_cm-1": {"Cd": 84, "P": 374, "Se": 139}, "debye_temperature_of_the_mean_frequency_K": 336, "widest_gap_cm-1": 117, "branch_groups": [{"branches": 22, "range_cm-1": [0, 165], "kinetic_energy_percent": {"Se": 69, "Cd": 27}}, {"branches": 1, "range_cm-1": [178, 199], "kinetic_energy_percent": {"Se": 78, "Cd": 11, "P": 11}}, {"branches": 1, "range_cm-1": [214, 219], "kinetic_energy_percent": {"Se": 96}}, {"branches": 1, "range_cm-1": [304, 313], "kinetic_energy_percent": {"P": 59, "Se": 40}}, {"branches": 5, "range_cm-1": [430, 464], "kinetic_energy_percent": {"P": 86, "Se": 14}}], "zero_point_energy_meV_per_atom": 32.5, "vibrational_free_energy_meV_per_atom": {"50 K": 31, "100 K": 26, "200 K": 3, "298 K": -31, "600 K": -176, "1000 K": -427}, "vibrational_entropy_J_per_K_mol_atoms": {"50 K": 6.2, "100 K": 15.2, "200 K": 28.3, "298 K": 37.2, "600 K": 53.8, "1000 K": 66.4}, "isochoric_heat_capacity_J_per_K_mol_atoms": {"50 K": 9.6, "100 K": 16.3, "200 K": 21.2, "298 K": 22.9, "600 K": 24.4, "1000 K": 24.7}, "isochoric_specific_heat_at_298_K_J_per_g_K": 0.302, "mean_on_site_force_constant_N_per_m": {"Cd": 60, "P": 287, "Se": 121}, "rms_displacement_along_one_axis_at_298_K_Å": {"Cd": 0.155, "P": 0.111, "Se": 0.129}, "rms_displacement_along_one_axis_at_0_K_Å": {"Cd": 0.049, "P": 0.047, "Se": 0.046}, "rms_displacement_by_axis_at_298_K_Å": {"Cd": {"c": 0.201, "perpendicular to c": 0.125}, "P": {"c": 0.139, "perpendicular to c": 0.094}, "Se": {"c": 0.152, "perpendicular to c": 0.116}}}, "ground_state": {"method": "r²SCAN+rVV10", "program": "dft", "energy_above_hull_meV_per_atom": 0, "magnetic_order": "none"}, "notes_on_the_results": {"notes": ["The optical frequencies at Γ are without the shift of the longitudinal modes, which takes none above the highest.", "The zone's boundary is listed only where a wave doubles the cell. The softest mode there has 58% of its kinetic energy on Se and 35% on Cd, and moves the atoms mostly perpendicular to c. Cd moves furthest."]}, "run_times": {"this_property": ["r²SCAN+rVV10 single point (10 atoms, 128 k-points): 15 s on 4 vCPUs (AMD EPYC).", "r²SCAN+rVV10 single point, 47 runs: from 9 s (10 atoms, 128 k-points) to 36 s (20 atoms, 64 k-points) on 16 vCPUs (AMD EPYC), summing to 18 min.", "r²SCAN DFPT permittivity and Born charges with their ground state (10 atoms, 4×4×4 k-mesh, further k-points of its own for the field's response): 38 s on 16 vCPUs (AMD EPYC).", "phonopy, phonon spectrum and thermal properties from given force constants (10 atoms): 4 s on 4 vCPUs (AMD EPYC).", "phonopy, phonon density of states from given force constants (10 atoms): 3 s on 4 vCPUs (AMD EPYC).", "phonopy, phonon dispersion from given force constants (10 atoms): 2 s on 4 vCPUs (AMD EPYC).", "Together these used 5.1 vCPU-hours."]}}